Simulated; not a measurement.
{"formula": "Ca2Sb", "space_group": "I4/mmm", "property": "surface energy and work function", "of": {"face": "(1 0 1)", "terminations": ["Ca, with Ca at 0.80 Å and Sb at 1.66 Å beneath it as cut", "Ca, with Sb at 0.86 Å beneath it as cut"]}, "method": {"name": "r²SCAN+rVV10 on a slab", "program": "dft", "known_error": "In our r²SCAN tests, work functions were 0.2 eV too low on average and up to 0.7 (37 faces of 16 crystals), and five elements' mean surface energies within 21% of measurement; compounds' are untested."}, "notes": ["The surface stress is rough: in our test on one face of a metal, it went from 0.8 to 1.9 N/m with the mesh and the thickness.", "The cut breaks 14.6 Ca–Ca (3.35 to 3.76 Å) and 14.6 Ca–Sb (3.27 to 3.42 Å) bonds per nm², for the two new faces together.", "The slab's two sides differ, so its energy and stress are their means, and any pair of numbers is in the order of the terminations.", "The slab is bare and stoichiometric. A learned potential (PET-OMat) chose its cut and starting positions, from which r²SCAN+rVV10 relaxed it, with its middle held. A reconstruction may have been missed, and no other thickness was tried.", "The values leave out spin–orbit coupling."], "caution": "Some of these results are doubtful; see the notes after them.", "structure": {"cell": {"a": 4.74, "c": 16.645}, "sites": [["Ca", "4c", 0, 0.5, 0], ["Ca", "4e", 0, 0, 0.1752], ["Sb", "4e", 0, 0, 0.3644]], "relaxed_in": "r²SCAN+rVV10", "starting_structure": "a calculated one from the Materials Project", "slab": {"atoms": 18, "thickness_A": 13.7, "surface_cell": {"a": 4.74, "b": 8.97, "gamma": 105.3}}}, "values": {"mean_surface_energy_J_per_m2": 0.76, "work_function_eV": null, "mean_tensile_surface_stress_averaged_over_directions_N_per_m": 0.3, "outer_atoms_move_out_from_slab_middle_A": [{"Ca": 0.26}, {"Ca": -0.55}]}, "ground_state": {"method": "r²SCAN+rVV10", "program": "dft", "energy_above_hull_meV_per_atom": 0, "magnetic_order": "none"}, "notes_on_the_results": {"notes": ["The crystal has next to no gap, but the slab has one of 0.44 eV, and its Fermi level is taken at the middle of that. So its levels are unreliable, and aren't given as values.", "Another cut of this face gives 0.76 J/m².", "The remaining notes are on the crystal's structure and ground state.", "In r²SCAN+rVV10, a gap as narrow as this crystal's is often half the real one, or less."]}, "run_times": {"this_property": ["The learned potential PET-OMat, first guess at the structure, which DFT may not use (6 atoms): 12 s on 4 vCPUs (AMD EPYC).", "The learned potential PET-OMat, screening and relaxations of candidate slabs, 3 runs (at most 128 atoms): from 25 s (1 face) to 2.3 min (12 faces) on 16 vCPUs (AMD EPYC), summing to 3.3 min.", "r²SCAN+rVV10 relaxation in a fixed cell, 5 runs (cell with vacuum): from 13 s (12 atoms, 64 k-points, 4 steps) to 2.9 min (48 atoms, 16 k-points, 6 steps) on 16 vCPUs, summing to 7.3 min.", "r²SCAN+rVV10 single point, 8 runs: from 19 s (12 atoms, 144 k-points, cell with vacuum) to 2.3 min (48 atoms, 30 k-points, cell with vacuum) on 16 vCPUs, summing to 9.9 min.", "r²SCAN+rVV10 single point, 2 runs (6 atoms): 32 s (1,152 k-points) and 1.8 min (1,080 k-points) on 4 vCPUs.", "r²SCAN+rVV10 single point with band energies, 4 runs (cell with vacuum): from 24 s (12 atoms, 144 k-points, bands at 17 k-points) to 3.0 min (48 atoms, 30 k-points, bands at 14 k-points) on 16 vCPUs (Intel Xeon), summing to 7.1 min.", "Together these used 7.5 vCPU-hours.", "These runs were for 5 cuts of its faces together."]}}